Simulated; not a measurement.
{"formula": "C13H10BrNO", "space_group": "P-1", "property": "band gap under pressure", "method": {"name": "r²SCAN+rVV10, from cells of slightly less and more volume with the shape and atoms relaxed, at 0 K", "program": "dft", "known_error": "In our tests of r²SCAN on nine mostly stiff crystals without moments, the gap's dE/d ln V was on average 1.0 eV from the measured one and its dE/dP 7 meV per GPa, though a soft crystal's error per GPa can be many times that."}, "notes": ["Its molecules, chains or layers are only weakly bound to one another, so the modulus, and any slope per GPa, is rough.", "The remaining notes are on the crystal's structure and ground state.", "In a crystal of molecules, the gap in r²SCAN+rVV10 was typically 35 to 45% narrower than by G₀W₀ in our tests."], "values": {"gap_slope_with_pressure_meV_per_GPa": null, "gap_slope_with_log_volume_eV": null, "least_direct_gap_slope_with_log_volume_eV": 1.25, "hydrostatic_bulk_modulus_GPa": 12.3}, "structure": {"cell": {"a": 5.361, "b": 7.397, "c": 13.789, "alpha": 104.55, "beta": 100.84, "gamma": 90.07}, "sites": [["C", "2i", 0.0203, 0.4236, 0.1582], ["C", "2i", 0.0762, 0.5, 0.6728], ["C", "2i", 0.1394, 0.5929, 0.7755], ["C", "2i", 0.1498, 0.6102, 0.3652], ["C", "2i", 0.2043, 0.9861, 0.6582], ["C", "2i", 0.2047, 0.0901, 0.7572], ["C", "2i", 0.2454, 0.533, 0.1964], ["C", "2i", 0.3126, 0.6259, 0.2993], ["C", "2i", 0.3788, 0.018, 0.1868], ["C", "2i", 0.3804, 0.1193, 0.2864], ["C", "2i", 0.4119, 0.881, 0.6357], ["C", "2i", 0.4123, 0.0852, 0.8334], ["C", "2i", 0.4253, 0.7715, 0.5303], ["H", "2i", 0.0315, 0.6467, 0.9224], ["H", "2i", 0.0394, 0.7237, 0.5012], ["H", "2i", 0.0416, 0.9911, 0.599], ["H", "2i", 0.0464, 0.1745, 0.7745], ["H", "2i", 0.2044, 0.5076, 0.6217], ["H", "2i", 0.2183, 0.0201, 0.1263], ["H", "2i", 0.2203, 0.2015, 0.3042], ["H", "2i", 0.315, 0.6782, 0.8035], ["H", "2i", 0.3707, 0.5492, 0.1456], ["H", "2i", 0.4862, 0.7122, 0.3279], ["O", "2i", 0.3694, 0.26, 0.497], ["N", "2i", 0.1955, 0.7096, 0.4686], ["Br", "2i", 0.4075, 0.2271, 0.9684]], "relaxed_in": "r²SCAN+rVV10", "starting_structure": "a measured one from the Crystallography Open Database"}, "ground_state": {"method": "r²SCAN+rVV10", "program": "dft", "energy_above_hull_meV_per_atom": 227, "band_gap_eV": 3.25, "magnetic_order": "none"}, "notes_on_the_results": {"notes": ["With 2% less and more volume (steps of 0.02 in ln V), and the shape and atoms relaxed, the pressure changes by +0.27 and −0.22 GPa, which is a bulk modulus of 12.3 GPa. Each 1% of volume changes a by 0.12%, b by 0.58% and c by 0.39%, and the angles too.", "The r²SCAN+rVV10 gap changes by −22 meV when squeezed and by +10 meV when stretched. Those make no single slope, as the bottom of the conduction bands moves to another k-point when squeezed. The squeezed side alone gives a dE/d ln V of 1.11 eV and the stretched side 0.52, and neither counts as a result.", "The least direct gap changes by −26 meV when squeezed and by +24 meV when stretched, so its dE/d ln V is 1.25 eV and its dE/dP is −101.4 meV per GPa."]}, "run_times": {"this_property": ["r²SCAN+rVV10 relaxation in a fixed cell, 11 runs (52 atoms, 96 k-points): from 27 s (1 step) to 2.8 min (7 steps) on 16 vCPUs, summing to 14 min.", "r²SCAN+rVV10 single point with band energies, 3 runs (52 atoms, 24 k-points): from 11 s (bands at 35 k-points) to 25 s (bands at 46 k-points) on 16 vCPUs (Intel Xeon), summing to 48 s.", "Together these used 3.9 vCPU-hours."]}}